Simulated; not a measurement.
{"property": "adsorption energy", "adsorbate": "SiHCl3", "adsorbate_name": "trichlorosilane", "adsorbate_formula": "HCl3Si", "surface": "bare anatase TiO₂(101)", "series": ["Adsorption of the chlorosilanes on bare anatase TiO₂(101), changing the number of Cl", "Adsorption of SiHCl3 on bare oxides, changing the oxide"], "definition": "The energy of the slab with one adsorbate, less those of the relaxed clean slab and the free adsorbate, so that a negative one means binding. It has no zero-point, thermal or spin–orbit term.", "method": "Plane-wave PAW DFT, with a dipole correction and Gaussian smearing of 0.01 eV, extrapolated to none. r²SCAN+rVV10 relaxed the slabs at a cutoff of 570 eV with the Γ point. rev-vdW-DF2, RPBE-D3, HSE06-D3 and ωB97M-V are self-consistent single points on those structures, at 510 eV (570 for ωB97M-V). D3 is the dftd3 library's, with zero damping for RPBE and Becke–Johnson damping for HSE06. The free adsorbate is in a box, at Γ. The DFT code's cutoffs are the middle of a smooth edge, and its single points have its search for lower electronic states. The slab's runs have no spin, and that with the adsorbate was tested for a magnetic state.", "slab": "The slab was cut from the bulk crystal, with 4 corrugated layers, of which the lowest is held. Its back is bare and relaxed. Its cell has 96 O and 48 Ti, and one adsorbate on one side, which is 0.86 per nm².", "search": "The learned potential PET-MAD with D3 and another learned potential proposed poses from 208 starts and 48 further moves. DFT took a few steps in 13 trials, and went on to relax 5. The search was for the whole molecule, and didn't look for its reactions, whose products may lie much lower. Starts were put in contact, so a barrier may lie between the gas and a structure here.", "known_errors": "Against 25 measured energies of small molecules on bare MgO, TiO₂ and ZnO, r²SCAN+rVV10 passed our check. It missed them by 0.12 eV on average (20% of their mean), always binding too strongly, and changes between like cases by 0.08 eV (23%). The other methods' errors in the energies were 9% in rev-vdW-DF2, 17% in RPBE-D3, 24% in HSE06-D3 and 19% in ωB97M-V. None of those adsorbates had Cl or Si, so this case counts as unchecked. In 76 adsorptions of molecules on silicon and, less often, its oxide and nitride, mostly weak ones, the mean differences from our values corrected to CCSD(T) were 8% (0.05 eV) for r²SCAN+rVV10, 10% for rev-vdW-DF2, 12% for ωB97M-V, 15% for RPBE-D3 and 17% for HSE06-D3. In 70 random cases, two searches that were at least as thorough as this one differed by over 0.05 eV in five (by up to 1.2 eV, or about 50%), and in a sixth only one of them found a minimum with the molecule whole. So a lower structure is missed in a few per cent or more. In 25 cases, 1.3 to 2 times the area moved the energy by 0.02 eV on average (1%), and 0.19 at most. In 27 cases on nine crystalline faces, a slab half as thick again moved it by 0.01 eV on average (1%) and 0.08 at most, but on rutile TiO₂(110) the thickness moved it by up to 0.3 eV (12%).", "adsorption_energy_eV": {"r²SCAN+rVV10": -0.72, "rev-vdW-DF2": -0.57, "RPBE-D3": -0.57, "HSE06-D3": -0.85, "ωB97M-V": -0.78}, "agreement": "The 5 functionals agree on the sign. They span 0.28 eV, or 39% of r²SCAN+rVV10's value.", "lower_product_from_another_start": {"about": "So in r²SCAN+rVV10 the whole adsorbate is at best metastable. The barrier to this wasn't calculated and may be high, and other products may lie lower.", "binding": "It is split into Cl2HSi (bonded to the surface's O and Ti) and Cl (bonded to the surface's Ti). Within the adsorbate 1 Si–Cl bond opened.", "energy_from_the_same_zero_eV": {"r²SCAN+rVV10": -1.78, "rev-vdW-DF2": -1.46, "RPBE-D3": -1.3, "HSE06-D3": -1.93, "ωB97M-V": -1.81}}, "log10_of_the_desorption_rate_per_s": {"about": "Only an estimate, which takes the binding energy for the barrier. Its prefactor of 1e16 per second is assumed, and could be off by two or three powers of ten. Each 0.1 eV of error in the energy is about another, and r²SCAN+rVV10 mostly binds too strongly, so the true rate is probably higher, and may lie outside the range. A reaction may come first.", "150 °C": {"r²SCAN+rVV10": 7, "range_over_the_functionals": [6, 9]}, "300 °C": {"r²SCAN+rVV10": 10, "range_over_the_functionals": [9, 11]}}, "in_r²SCAN+rVV10": {"geometry": {"about": "A bond here is a distance within 0.4 Å of the sum of two covalent radii, or 0.3 Å with H.", "binding": "2 of its Cl are each bonded to 1 Ti of the surface.", "bonds_to_the_surface": {"adsorbate Cl (which had bonds to 1 Si) to surface Ti (which had bonds to 5 O)": {"ang": [2.97, 2.97], "bond_index_ICOBI": [0.12, 0.12]}}, "height_of_its_lowest_Cl_over_the_outermost_O_ang": 1.89, "its_most_changed_bonds_free_and_adsorbed_ang": {"Si–Cl": [[2.03, 2.054], [2.03, 2.054], [2.03, 2.024]], "Si–H": [[1.466, 1.46]]}, "largest_move_in_the_slab_but_for_H_ang": {"O": 0.06}, "shortest_distance_to_its_periodic_images_ang": 7.96}, "parts_of_the_energy_eV": {"straining_the_slab": 0.03, "straining_the_adsorbate": 0.02, "joining_the_two_in_those_shapes": -0.77}, "rVV10's_term_within_the_whole_eV": -0.35, "bader_charges_e": {"net_on_the_adsorbate's_atoms": 0.05, "at_its_closest_bonds_before_and_after": {"adsorbate Cl (which had bonds to 1 Si)": [-0.77, -0.75], "surface Ti (which had bonds to 5 O)": [2.29, 2.3]}}, "dipole_of_the_free_adsorbate_debye": 0.76, "shift_of_the_vacuum_level_on_adsorption_eV": -0.32, "vibrations": {"about": "Harmonic and unscaled. The slab is fixed but for atoms bonded to the adsorbate (unless 6.5 or more times as heavy as their partner), so some modes are partly the slab's. The zero-point change is with all of it fixed. The adsorbed list has only modes with over 12% of their kinetic energy on the adsorbate. Modes against the surface are rough, and those under 100 cm⁻¹ aren't listed.", "free_per_cm": [2303, 805, 803, 595, 593, 489, 250, 173, 173], "adsorbed_per_cm": [2343, 789, 774, 591, 562, 480, 248, 186, 179, 102], "change_of_zero_point_energy_on_adsorption_eV": 0.02}, "other_relaxed_structures": [{"binding": "2 of its Cl are each bonded to 1 Ti of the surface.", "closest_bonds": ["adsorbate Cl (which had bonds to 1 Si) to surface Ti (which had bonds to 5 O), 3.01 Å", "adsorbate Cl (which had bonds to 1 Si) to surface Ti (which had bonds to 5 O), 3.01 Å"], "energy_from_the_same_zero_eV": -0.66}, {"binding": "Its Si is bonded to 1 O of the surface; its H is bonded to 1 Ti of the surface; 1 of its Cl is bonded to 1 Ti of the surface.", "closest_bonds": ["adsorbate Si (which had bonds to 3 Cl and 1 H) to surface O (which had bonds to 2 Ti), 1.64 Å", "adsorbate H (which had bonds to 1 Si) to surface Ti (which had bonds to 5 O), 1.93 Å"], "energy_from_the_same_zero_eV": -0.62}, {"binding": "Its Cl is near enough to the surface's Ti for a long or partial bond.", "closest_bonds": ["adsorbate Cl (which had bonds to 1 Si) to surface Ti (which had bonds to 5 O), 3.03 Å"], "energy_from_the_same_zero_eV": -0.61}], "structure": {"about": "In Å, from the slab's nearest atom, with z along the outward normal.", "cell_ang": [[11.325, 0.0, 0.0], [0.0, 10.247, 0.0], [0.0, 0.0, 34.0]], "adsorbate": ["Si -1.88 -1.73 2.46", "H -1.88 -0.40 1.86", "Cl -0.20 -2.76 1.88", "Cl -3.56 -2.76 1.88", "Cl -1.88 -1.65 4.48"], "nearest_atoms_of_the_slab": ["O 0.00 0.00 0.00", "O -3.76 0.00 0.00", "Ti 0.02 -1.62 -0.86", "Ti -3.78 -1.62 -0.86", "O -1.88 -2.10 -0.72", "O 1.91 -2.12 -0.66", "O -5.66 -2.13 -0.66", "O 0.01 -3.56 -1.45", "O -3.77 -3.56 -1.45", "O -1.88 -5.12 -0.03", "O 1.89 -5.13 -0.02", "O -5.65 -5.13 -0.02", "O -1.88 1.55 -1.42"]}}, "orbital_levels_from_the_vacuum_eV": {"about": "A thin slab's edges differ from a thick crystal's, and may be those of either face. An empty level within 1.2 eV of the vacuum is left out.", "r²SCAN+rVV10": {"clean_slab_over_the_whole_zone": {"highest_filled": -7.73, "lowest_empty": -4.96}, "free_adsorbate": {"highest_filled": -8.33}, "clean_slab_on_the_mesh": {"highest_filled": -7.85, "lowest_empty": -4.96}, "with_the_adsorbate_on_the_mesh": {"highest_filled": -7.54, "lowest_empty": -4.66, "shares_of_those_on_the_adsorbate": [0.0, 0.0]}}, "HSE06": {"clean_slab_over_the_whole_zone": {"highest_filled": -8.46, "lowest_empty": -4.55}, "free_adsorbate": {"highest_filled": -9.01}, "clean_slab_on_the_mesh": {"highest_filled": -8.58, "lowest_empty": -4.55}, "with_the_adsorbate_on_the_mesh": {"highest_filled": -8.28, "lowest_empty": -4.26, "shares_of_those_on_the_adsorbate": [0.0, 0.0]}}}, "runs_below": "They are those on the slab with its adsorbate, and any that ran out of memory. The references' had like inputs, and are left out with their warnings. The first steps were stopped after six on purpose, which the DFT code can call a failure.", "run_times": ["relaxations with a learned potential, and not DFT (149 atoms): 26 s on one shared H100.", "search for poses with the learned potential PET-MAD-S 1.6.0 and D3 (149 atoms): 902 s on 16 vCPUs (Intel Xeon).", "r²SCAN+rVV10 first steps from several poses in the DFT code, 4 runs (149 atoms): 286 to 490 s each on 8 vCPUs (AMD EPYC).", "r²SCAN+rVV10 relaxation (149 atoms): 163 s on 8 vCPUs (AMD EPYC).", "r²SCAN+rVV10 forces at displaced structures, for vibrations, in the DFT code (149 atoms): 1,756 s on 8 vCPUs (AMD EPYC).", "run in the DFT code that needed more memory, 3 runs: 266 to 322 s each on 8 vCPUs (AMD EPYC).", "r²SCAN+rVV10 single point, 3 runs (149 atoms): 180 to 242 s each on 16 vCPUs (AMD EPYC, Intel Xeon).", "r²SCAN+rVV10 single point, 2 runs (149 atoms): 315 to 339 s each on 8 vCPUs (AMD EPYC).", "rev-vdW-DF2 and RPBE single points, 2 runs (149 atoms): 73 to 83 s each on 8 vCPUs (AMD EPYC).", "HSE06 single point, 2 runs (149 atoms): 21 to 22 s each on one H200.", "ωB97M-V single point, 2 runs (149 atoms): 35 to 37 s each on one H200."]}